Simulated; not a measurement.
{"formula": "Na3N", "space_group": "Pnma", "property": "orbital make-up of the electronic states", "method": {"name": "r²SCAN, with Löwdin's projections of the states", "program": "our DFT code", "known_error": "In our tests on 61 crystals, our DFT code and VASP agreed within 0.05 eV on a centre and 1 point on a share nine times in ten, but another choice of orbitals often changes a share by 10 to 60% of itself, and typically moves a centre by 0.1 eV, or by 0.3 for an early metal's d and 0.7 for a metal's p."}, "notes": ["Our DFT code projects the states on free atoms' orbitals, made orthogonal by Löwdin's method, and our own script averages over energy, so counts and shares are approximate.", "A shell's centre is the mean energy of the middle 80% of its filled states, over all its element's atoms, and its marks are the means around their 10% and 90% points. Its count includes its share of the bonds, so a formally empty shell has one too.", "What a shell has below the lowest energy that is counted, as in the 2s bands of N, O and F, is left out, so its count can be short.", "Energies are from the Fermi level, and states are counted down to −12 eV. A shell may have gaps between its marks, so its centre is a mean and needn't be a level. Weight in a distant band can pull a mark far out, and the centre too.", "Densities of states are of both spins, and are converged to about 5%, except beside narrow peaks and in dips. Those at the Fermi level are averaged over about 0.1 eV, so beside a steep edge they take in its tail.", "The rest of the states lies in shells that aren't named, such as most elements' outer s, or in no orbital, as between the atoms. Most metals' empty p shells aren't projected on, so their neighbours' counts and shares take in part of that weight.", "The remaining notes are on the crystal's structure and ground state.", "A real form can lie above another if it is made at high pressure or temperature. DFT can also misrank two forms, as r²SCAN puts rutile above anatase, and hcp Co above bcc."], "caution": "The crystal's structure or ground state is in some doubt; see the notes after the results.", "structure": {"cell": {"a": 6.759, "b": 7.679, "c": 5.481}, "sites": [["Na", "4c", 0.0505, 0.25, 0.1589], ["Na", "8d", 0.149, 0.0732, 0.6664], ["N", "4c", 0.3605, 0.25, 0.9668]], "relaxed_in": "r²SCAN", "starting_structure": "a calculated one from the Materials Project"}, "values": {"filled_shells": {"N 2p": {"electrons_per_atom": 4.6, "centre_eV": -0.58, "lower_mark_eV": -1.5, "upper_mark_eV": -0.1}}, "states_at_the_fermi_level_per_eV_per_atom": null, "mean_states_per_eV_per_atom_in_ranges_from_the_fermi_level": {"−1.5 to 0 eV": 0.85, "−0.3 to 0 eV": 1.54, "0 to 0.3 eV": 0.006, "0 to 1.5 eV": 0.043}, "shares_at_the_fermi_level_percent": {"N 2p": 94, "the rest": 6}, "states_at_the_fermi_level_per_eV_per_atom_of_its_element": null}, "ground_state": {"method": "r²SCAN", "program": "our DFT code", "energy_above_hull_meV_per_atom": 276, "magnetic_order": "none"}, "notes_on_the_results": {"notes": ["No value is given for the states at the Fermi level, since the states vary too steeply with energy there for an average to describe them.", "Within 1.5 eV of the Fermi level the density of states, per eV and atom and averaged over about 0.1 eV, is highest (1.67) at −0.15 eV. It stays above half of that from −0.47 to −0.03 eV. Within 1.5 eV of the Fermi level it is lowest (0.010) at +0.20 eV.", "The remaining notes are on the crystal's structure and ground state.", "The crystal's relaxation moved far from the starting structure.", "Another structure of this formula, a measured one (COD 4308277) in space group Pm-3m, lies 28 meV per atom below the crystal.", "The ground state's bands, in r²SCAN, touch or overlap only slightly, and that functional can close a real gap."]}, "run_times": {"this_property": ["Our DFT code, r²SCAN single point with density of states (16 atoms, 210 k-points, 1,080-point k-mesh for the density of states): 35 s on 16 vCPUs (Intel Xeon)."]}}